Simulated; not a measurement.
{"formula": "AgScSe2", "space_group": "Cm", "property": "refractive index and optical absorption", "method": {"name": "r²SCAN by independent particles, moved to HSE06's gap, without excitons, local fields, phonons or spin–orbit coupling", "program": "dft", "known_error": "In our tests on 54 crystals with direct gaps over 1.2 eV, it missed the refractive index measured below the gap by 3% on average, while Abbe numbers were about a quarter too high, and absorption near the edge was often only half the measured."}, "notes": ["The onsets share the error of HSE06's gap. In our tests on 80 compounds of Cu or Ag, HSE06 missed the measured gap by 0.35 eV on average, and was usually too narrow.", "Coordinates of k are in the reciprocal axes of the conventional cell.", "The remaining notes are on the crystal's structure and ground state.", "r²SCAN puts Cu's and Ag's filled d levels too high, so such a compound's gap is typically 0.6 to 1.1 eV too narrow, and can close."], "caution": "The crystal's structure or ground state is in some doubt; see the notes after the results.", "structure": {"cell": {"a": 12.989, "b": 5.323, "c": 5.575, "beta": 114.27}, "sites": [["Ag", "2a", 0, 0, 0], ["Ag", "2a", 0.2258, 0, 0.9251], ["Sc", "2a", 0.4555, 0, 0.5814], ["Sc", "2a", 0.703, 0, 0.2912], ["Se", "2a", 0.227, 0, 0.4041], ["Se", "2a", 0.4737, 0, 0.0843], ["Se", "2a", 0.6827, 0, 0.7936], ["Se", "2a", 0.93, 0, 0.4801]], "relaxed_in": "r²SCAN", "starting_structure": "a calculated one from the Alexandria database"}, "values": {"refractive_index_at_long_wavelengths": 2.98, "electronic_permittivity": 8.9, "refractive_index_at_589_nm": 3.51, "refractive_index_at_589_nm_by_polarisation": {"at 10° from a": 3.38, "at 35° from c": 3.55, "along b": 3.6}, "birefringence_at_long_wavelengths": 0.165, "birefringence_at_589_nm": 0.227, "abbe_number": null, "onset_of_direct_absorption_at_1_per_μm_eV": 2.21, "onset_above_band_gap_eV": 0.9, "onset_of_direct_absorption_at_10_per_μm_eV": 2.56, "direct_absorption_at_589_nm_per_μm": 0, "efficiency_of_an_ideal_solar_cell_0.5_μm_thick_by_direct_absorption_percent": 9.2}, "ground_state": {"method": "r²SCAN", "program": "dft", "energy_above_hull_meV_per_atom": 52, "magnetic_order": "none"}, "notes_on_the_results": {"notes": ["Every transition is moved up by 0.73 eV, which makes the least direct gap 2.19 eV, as in HSE06. The band gap in HSE06 is 1.31 eV, and without phonons nothing is absorbed between the two.", "The transition across r²SCAN's least direct gap, at the zone-boundary point k = (0.5, 0.5, −0.5), is weak: its Kane energy 2|p|²/m is 0.38 eV, as a mean over polarisations. The first transition at that point whose mean Kane energy is 1 eV or more lies 1.59 eV higher.", "Some polarisation reaches 1 per μm at 2.19 eV, and at 2.38 eV all of them do, a spread of 0.19 eV. The first polarisation lies at 48° from a and the last along b, 90° apart.", "Up to 9 eV, the mean ε₂, smoothed by 0.1 eV, has peaks of 12 at 3.0 eV and 9.5 at 5.6 eV.", "The mean index rises by 0.7701 from 656 to 486 nm, for an Abbe number of 3.3, which doesn't count, since the crystal absorbs at or near those wavelengths.", "Sunlight (AM1.5G) offers 35.7 mA/cm² above the band gap of 1.31 eV, of which a film 500 nm thick on a mirror, with no reflection at its front, absorbs 10.3 by direct transitions. With only the radiative loss of a perfect absorber with that gap, a film's efficiency would be 9.2%. With so indirect a gap a real film also absorbs with a phonon's help, as silicon does, and could be far more efficient.", "The remaining notes are on the crystal's structure and ground state.", "Another structure of this formula, one from the Materials Project in space group P-3m1, lies 52 meV per atom below the crystal."]}, "run_times": {"this_property": ["HSE06 single point with band energies (8 atoms, 75 k-points, bands at 5 k-points): 38 s on 16 vCPUs (Intel Xeon).", "r²SCAN single point with independent-particle optics (8 atoms, 200 k-points, 100-point k-mesh for the optics, 106 bands, k·p interpolation between the k-points): 85 s on 4 vCPUs (Intel Xeon).", "r²SCAN single point with independent-particle optics (8 atoms, 200 k-points, 1 k-point for the optics, 23 empty bands): 58 s on 4 vCPUs (Intel Xeon).", "Together these used 20 vCPU-minutes."]}}